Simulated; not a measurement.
{"subject": "Diffusion of one Co adatom on TiN(111), with a full layer of NH in the places of the next N", "series": ["Adatoms on TiN(111), with a full layer of NH in the places of the next N, in which the adatom changes"], "substrate": "The cell has Ti₄₈H₁₂N₄₈O₁₂ and one adatom, in 10.35 × 10.35 Å at 120°, and is 25.9 Å high. The slab was cut from the bulk crystal, with 7 atomic layers, of which 4 are Ti. The lowest 3 are held at the bulk's places. A held layer of O covers its back. Its lattice constants are r²SCAN+rVV10's. The full, ordered layer is an idealised ending. The clean slab was relaxed in each semilocal method, also from one random shake, which found nothing lower by over 0.02 eV.", "method": {"r²SCAN+rVV10": "Plane-wave PAW in the DFT code, with a cutoff of 570 eV (the middle of a smooth one), 3 × 3 k-points centred on Γ, Gaussian smearing of 0.15 eV extrapolated to zero, and a dipole correction. Spin is collinear, with a free moment. Each site and saddle is converged to 0.03 eV/Å on DFT's own forces, and each saddle's DFT curvature along its path is negative or nearly zero, unless a doubt says otherwise. Forces had an SCF tolerance of 1e-6 eV an atom, which is looser than the default. Each energy had the default, and the program's search for lower electronic states.", "rev-vdW-DF2": "Converged in the same way in the same cell, with a cutoff of 510 eV. Its points began at r²SCAN+rVV10's, and it had no search of its own for other sites or paths.", "RPBE": "Converged in the same way in the same cell, with a cutoff of 510 eV. Its points began at r²SCAN+rVV10's, and it had no search of its own for other sites or paths.", "search": "The learned potential PET-MAD-S v1.6.0, corrected to this case's 130 r²SCAN+rVV10 points, proposed the structures. From 6 unlike places it found 2 sites and traced 8 paths between sites. Exchange with the surface's atoms isn't covered. Every energy here is DFT's, but which sites a saddle joins, and the stability of each point in other directions, rest on that corrected potential. Two uncorrected potentials also relaxed starts on and between the surface's caps, and gave no new low site.", "left_out": "The energies have no zero-point or thermal part, and no spin–orbit coupling. The cell is neutral, and the surface has no defects but those named."}, "known_errors": ["Against 87 measured barriers on flat faces, mostly of metals, r²SCAN+rVV10's median error is 26% (0.08 eV), more often too high than too low, which misses our mark of 20%. Between cases that share an adatom or a substrate and differ by over 0.1 eV, it has the right order in 169 of 186 pairs, with a mean error of 47% of the mean difference. The measurements have errors too, and those of different laboratories sometimes differ severalfold. Only 9 of them aren't on metals (Ge(001), Si(001), TiO2(110), graphene), and there the median error is 31% (0.09 eV), or 26% in PBEsol.", "Against 26 measured adsorption energies of metal atoms, nearly all on metals, r²SCAN+rVV10's median error is 26% (0.53 eV; always guessing the measured median gives 15%), and it binds too strongly in 21. That misses our mark of 10%.", "A harder search from other starts, begun on another potential, was made for 19 random cases of this sort (4 slower ones, on the less symmetric faces above all, had not ended, and may do worse). It changed 1 of 18 barriers by over 0.03 eV (+0.12 eV), and 3 more had a value in only one of the searches. Rearranged structures are only met by chance, and it met one over 0.1 eV below the usual search's lowest in 4 of those cases. In one its lowest site was 0.1 eV (3%) lower.", "Thicker or wider slabs of this sort weren't tried with an adatom."], "meanings": "An adsorption energy is from the clean slab and the free atom, and is negative where the atom binds. A barrier for hopping is the highest saddle on the lowest route that was found from the adatom's lowest site to a copy of it, less that site's energy. A structure counts as rearranged, and not as a site, if an atom of the slab has left its place, or if the adatom lies over 2 Å below where it would touch the slab from above (by covalent radii). Hydrogen isn't counted in that height, and at a site the hydrogens may have turned, and one may have left its atom, by up to 4.2 Å.", "doubts": ["Some of these results are doubtful; see the notes after them."], "energies_eV": {"barrier for hopping, in the easiest direction": {"r²SCAN+rVV10": 0.962, "rev-vdW-DF2": 0.627, "RPBE": 0.735}, "adsorption energy": {"r²SCAN+rVV10": -3.208, "rev-vdW-DF2": -3.248, "RPBE": -2.441}, "adsorption energy in the rearranged structure": {"r²SCAN+rVV10": -3.29}}, "agreement_between_methods": ["The barrier for hopping spans 0.335 eV among these 3 methods, or 43% of their mean size.", "The adsorption energy spans 0.807 eV among these 3 methods, or 27% of their mean size.", "They agree on the sign of each energy that more than one of them gives."], "routes_in_r²SCAN+rVV10": {"barrier for hopping, in the easiest direction": "Routes of this height span the whole plane. On the corrected potential one of them has 3 moves, of 0.3, 2.7 and 0.3 Å, and advances by (-2.6, 1.5) Å. At its highest saddle it is mostly the surface's atoms that move."}, "sites_and_saddles_in_r²SCAN+rVV10": {"lowest site": {"nearest_neighbours_A": "1 H at 1.59, 1 N at 1.88, 2 N at 2.03, 2 H at 2.34, 2 Ti at 2.59, 1 Ti at 2.76", "height_over_the_clean_slab's_outermost_atom_A": -0.04, "most_displaced_atom_of_the_slab": "H, by 2.56 Å, with its neighbours 1 Co at 1.59 Å", "adatom's_Bader_charge_e": 0.84, "adatom's_Hirshfeld_moment_muB": 2.1, "cell's_moment_muB": 2.31, "change_in_the_work_function_eV": 1.14, "atoms_around_the_adatom_A": "Co 0.00 0.00 0.00; H -0.26 -0.46 1.50; N 0.81 1.40 -0.96; N 0.79 -1.64 -0.90; N -1.82 -0.13 -0.90; H 1.03 -2.11 -0.03; H -2.34 -0.16 -0.02; Ti 1.65 -0.11 -2.00; Ti -0.92 1.37 -2.00; Ti -0.95 -1.64 -2.02; N -0.08 -0.14 -3.26; H 3.38 -0.13 0.04; H -1.80 2.86 0.04; N 3.39 -0.14 -0.97; N -1.81 2.86 -0.97; H -1.79 -3.10 0.05; N -1.81 -3.13 -0.96; Ti 1.60 2.77 -1.94; Ti 1.66 -3.13 -2.08; Ti -3.54 -0.13 -2.08"}, "saddle of the hop": {"energy_over_the_lowest_site_eV": 0.962, "nearest_neighbours_A": "1 H at 1.53, 1 H at 1.55, 2 N at 1.89, 1 N at 2.08, 1 H at 2.35, 1 Ti at 2.53, 1 Ti at 2.63, 1 Ti at 2.71", "height_over_the_clean_slab's_outermost_atom_A": -0.09, "most_displaced_atom_of_the_slab": "H, by 2.06 Å, with its neighbours 1 Co at 1.53 Å", "adatom's_Bader_charge_e": 0.73, "adatom's_Hirshfeld_moment_muB": 1.42, "cell's_moment_muB": 1.39, "change_in_the_work_function_eV": 1.17, "adatom's_rough_share_of_the_motion_along_the_path": 0.09, "atoms_around_the_adatom_A": "Co 0.00 0.00 0.00; H -0.12 -0.52 1.44; H 1.13 0.97 0.45; N 0.96 1.37 -0.87; N -1.66 -0.16 -0.90; N 0.97 -1.63 -0.85; H 1.21 -2.01 0.06; Ti -0.78 1.35 -2.00; Ti -0.80 -1.63 -1.91; Ti 1.82 -0.15 -2.00; N 0.09 -0.16 -3.23; H -1.62 2.81 0.07; N -1.64 2.85 -0.94; H 3.50 -0.15 0.09; H -1.63 -3.10 0.09; N 3.54 -0.15 -0.93; N -1.64 -3.16 -0.92; Ti -3.25 -0.13 -1.89; Ti 1.75 2.76 -1.90; Ti 1.81 -3.14 -2.04"}, "rearranged structure": {"energy_over_the_lowest_site_eV": -0.082, "nearest_neighbours_A": "2 H at 1.59, 2 N at 1.90, 1 N at 2.04, 1 H at 2.44, 1 Ti at 2.54, 2 Ti at 2.61", "height_over_the_clean_slab's_outermost_atom_A": -0.11, "most_displaced_atom_of_the_slab": "H, by 2.64 Å, with its neighbours 1 H at 0.91, 1 Co at 1.59 Å", "adatom's_Bader_charge_e": 0.75, "adatom's_Hirshfeld_moment_muB": 1.45, "cell's_moment_muB": 1.38, "change_in_the_work_function_eV": 0.47, "atoms_around_the_adatom_A": "Co 0.00 0.00 0.00; H 0.61 0.12 1.46; H -0.19 0.57 1.47; N -1.68 0.12 -0.88; N 0.94 -1.40 -0.88; N 0.94 1.62 -0.82; H 1.22 2.11 0.03; Ti -0.80 -1.39 -1.97; Ti -0.82 1.60 -1.90; Ti 1.79 0.09 -1.90; N 0.08 0.13 -3.21; H -1.65 -2.86 0.09; N -1.67 -2.89 -0.92; H 3.52 0.11 0.11; H -1.66 3.10 0.11; N -1.66 3.13 -0.90; N 3.54 0.12 -0.90; Ti -3.27 0.10 -1.87; Ti 1.72 -2.78 -1.87; Ti 1.80 3.11 -2.04"}}, "clean_surface": {"work_function_eV": {"r²SCAN+rVV10": 2.51, "rev-vdW-DF2": 2.86, "RPBE": 2.53}, "top_layer's_d_band_centre_from_the_Fermi_level_eV": {"r²SCAN+rVV10": {"Ti": 1.07}}}, "free_atom": {"moment_muB": {"r²SCAN+rVV10": 3.0, "rev-vdW-DF2": 3.0, "RPBE": 3.0}}, "notes_on_the_results": {"doubts": ["r²SCAN+rVV10 converged on a lower saddle than the one given, which the search's last paths don't include, so it may have missed a lower route.", "The search met a structure in which the atom has gone beneath the surface, or displaced or reacted with its atoms, and which is 0.08 eV lower in r²SCAN+rVV10. So any barriers are those of a metastable adatom, and the barrier to that structure, which wasn't calculated, may be lower.", "In r²SCAN+rVV10 a path between sites that is lower than the hop leads down into a rearranged structure, on the corrected potential. It wasn't counted as a hop, so the atom may well sink or react before it hops, and no rates are given.", "At the lowest site one N–H bond has gone from 1.01 to 3.26 Å, with that H 1.59 Å from the adatom. So the adsorption energy includes a partial or whole reaction with the surface, and a hop may break and remake such bonds. Routes on which the atom carries that H away weren't counted, and may be far easier."]}, "run_times": ["r²SCAN+rVV10 relaxation of a clean slab (120 atoms): 717 s on 16 vCPUs (AMD EPYC).", "search for sites and paths on the learned potential PET-MAD-S v1.6.0 (121 atoms): 1,109 s on 8 vCPUs (Intel Xeon).", "r²SCAN+rVV10 single points that steer the search in the DFT code, 28 runs (121 atoms): 180 to 1,661 s each on 16 vCPUs (AMD EPYC, AMD EPYC 9755, Intel Xeon, Intel Xeon 6975P-C).", "search for sites and paths on the learned potential PET-MAD-S v1.6.0, corrected to the DFT points so far, 4 runs (121 atoms): 478 to 8,029 s each on 16 vCPUs (AMD EPYC, Intel Xeon).", "search for sites and paths on the learned potential PET-MAD-S v1.6.0, corrected to the DFT points so far, 3 runs (121 atoms): 728 to 6,467 s each on 8 vCPUs (AMD EPYC, Intel Xeon).", "r²SCAN+rVV10 points that settle a minimum, and its search for lower states, in the DFT code, 7 runs (121 atoms): 736 to 8,067 s each on 16 vCPUs (AMD EPYC, Intel Xeon, Intel Xeon 6975P-C).", "r²SCAN+rVV10 points that settle a saddle, and its search for lower states, in the DFT code, 5 runs (121 atoms): 829 to 2,180 s each on 16 vCPUs (AMD EPYC, Intel Xeon, Intel Xeon 6975P-C).", "search for sites between the caps, on the learned potential PET-MAD-S v1.6.0 (121 atoms): 96 s on 16 vCPUs (AMD EPYC).", "search for sites between the caps, on the learned potential PET-OMAD-S v1.0.0 (121 atoms): 65 s on 16 vCPUs (Intel Xeon).", "r²SCAN+rVV10 single point of a clean slab, with the search for lower states, in the DFT code (120 atoms): 526 s on 16 vCPUs (AMD EPYC).", "r²SCAN+rVV10 states of a free atom in the DFT code (1 atoms): 275 s on 8 vCPUs (AMD EPYC).", "rev-vdW-DF2 relaxation of a clean slab, 2 runs (120 atoms): 29 to 290 s each on 16 vCPUs (AMD EPYC).", "rev-vdW-DF2 single point of a clean slab, with the search for lower states, in the DFT code (120 atoms): 359 s on 16 vCPUs (AMD EPYC).", "rev-vdW-DF2 states of a free atom in the DFT code (1 atoms): 67 s on 8 vCPUs (AMD EPYC).", "rev-vdW-DF2 points that settle a minimum, and its search for lower states, in the DFT code (121 atoms): 1,604 s on 16 vCPUs (Intel Xeon).", "rev-vdW-DF2 points that settle a saddle, and its search for lower states, in the DFT code (121 atoms): 911 s on 16 vCPUs (Intel Xeon).", "RPBE relaxation of a clean slab, 2 runs (120 atoms): 26 to 281 s each on 16 vCPUs (AMD EPYC).", "RPBE single point of a clean slab, with the search for lower states, in the DFT code (120 atoms): 257 s on 16 vCPUs (AMD EPYC).", "RPBE states of a free atom in the DFT code (1 atoms): 26 s on 8 vCPUs (AMD EPYC).", "RPBE points that settle a minimum, and its search for lower states, in the DFT code (121 atoms): 1,514 s on 16 vCPUs (Intel Xeon).", "RPBE points that settle a saddle, and its search for lower states, in the DFT code (121 atoms): 654 s on 16 vCPUs (Intel Xeon)."]}